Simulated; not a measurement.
{"formula": "MnTiO3", "space_group": "R-3c", "property": "band gap", "method": {"name": "HSE06, without phonons or spin–orbit coupling", "program": "dft", "known_error": "In our tests on 44 magnetic insulators of 3d metals, HSE06 missed the measured gap, mostly an edge of absorption, by 0.7 eV on average, and was usually too wide."}, "notes": ["Whether the gap is direct is judged in the zone of the magnetic cell, which is twice as large as the crystal's primitive cell and folds its bands.", "Excitations within a partly filled d shell can absorb light far below this gap.", "The remaining notes are on the crystal's structure and ground state.", "r²SCAN+U can choose the wrong magnetic order, or give one to a crystal that really has none."], "caution": "The crystal's structure or ground state is in some doubt; see the notes after the results.", "values": {"band_gap_eV": 3.22, "gap_type": "direct", "least_direct_gap_eV": 3.22, "sizes_of_the_largest_moments_within_atomic_spheres_μB": {"Mn": 4.12}}, "measured": ["Measured on MnTiO3 (trigonal, R-3): ordered moment 4.55 μB (for Mn, 4.2 K).", "Measured on TiMnO3 (R-3): ordered moment 4.529 μB (for Mn, 5 K, neutron powder diffraction)."], "structure": {"cell": {"a": 5.254, "c": 13.3}, "sites": [["Mn", "6a", 0, 0, 0.25], ["Ti", "6b", 0, 0, 0], ["O", "18e", 0.3916, 0, 0.25]], "relaxed_in": "r²SCAN+U (U = 1.7 eV on Mn and 1.4 eV on Ti)", "starting_structure": "a calculated one from the Open Quantum Materials Database"}, "ground_state": {"method": "r²SCAN+U", "program": "dft", "energy_above_hull_meV_per_atom": 75, "band_gap_eV": 2.32, "magnetic_order": "antiferromagnetic"}, "notes_on_the_results": {"notes": ["The remaining notes are on the crystal's structure and ground state.", "The crystal lies 75 meV per atom above another structure of this formula, a measured one (COD 9007384) in space group R-3.", "In its magnetic order, a distortion strains the crystal by up to 0.2% and shifts atoms by up to 0.02 Å, which is averaged out in the structure that is given."]}, "run_times": {"this_property": ["HSE06 single point with band energies (20 atoms, 32 k-points, bands at 3 k-points, spin-polarised): 54 s on 16 vCPUs (Intel Xeon)."]}}